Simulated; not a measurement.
{"series": "Adatoms on monolayer ZrSe₂", "what_changes": "what is put in", "about": "These values are gathered from the members' own records, and the series may have further members that aren't given here. A pair of members is compared in the methods that have both. The methods disagree on it if two put it in opposite orders, each by more than any stated margin, and it's otherwise too close to tell if one is within that margin. Signs are counted likewise. A percentage is null where the mean size is within the margin. Agreement between methods doesn't show that they're right.", "quantities": [{"quantity": "the neutral defect's formation energy, with every element from its own phase, in eV", "methods_and_checks": ["Plane-wave DFT, of single defects or pairs in free-standing monolayers, in cells of 72 to 252 sites at Γ, with no spin–orbit coupling. Each charge's lowest shape and spin was searched for, and charged cells are corrected to a lone defect. HSE06, r²SCAN+rVV10 and rev-vdW-DF2 are relaxed on their own lattices. The screened hybrid, whose exact exchange follows the sheet's screening, is a single point on HSE06's structure. X_Y is X on a site of Y, v a vacancy, ad an adatom and i an interstitial. The levels missed their lab check, by about 15% of the gap against 12 that were measured on substrates, and ordered those no better than chance. HSE06's type of doping was right in 24 of 26 cases. No formation energy was checked against a measurement."], "members": [{"member": "H_ad", "note": "A carrier spreads over the cell, so this value depends on the cell's size. In r²SCAN+rVV10 it moves by +0.11 eV from Γ to the zone's boundary.", "HSE06": 1.02, "r²SCAN+rVV10": 0.92, "rev-vdW-DF2": 0.79}, {"member": "Li_ad", "note": "A carrier spreads over the cell, so this value depends on the cell's size. In r²SCAN+rVV10 it moves by +0.07 eV from Γ to the zone's boundary.", "HSE06": -1.19, "r²SCAN+rVV10": -1.36, "rev-vdW-DF2": -1.38}, {"member": "C_ad", "note": "Its atoms didn't stay as named."}, {"member": "N_ad", "note": "At the charge 0 the same atoms were 1.9 eV lower as another defect, in HSE06, which isn't counted.", "HSE06": 3.26, "r²SCAN+rVV10": 2.99, "rev-vdW-DF2": 2.77}, {"member": "O_ad", "note": "At the charge 0 the same atoms were 3.2 eV lower as another defect, in HSE06, which isn't counted.", "HSE06": 1.29, "r²SCAN+rVV10": 1.06, "rev-vdW-DF2": 0.82}, {"member": "F_ad", "note": "A carrier spreads over the cell, so this value depends on the cell's size. In r²SCAN+rVV10 it moves by +0.27 eV from Γ to the zone's boundary.", "HSE06": -1.91, "r²SCAN+rVV10": -2.27, "rev-vdW-DF2": -2.44}, {"member": "Na_ad", "note": "A carrier spreads over the cell, so this value depends on the cell's size. In r²SCAN+rVV10 it moves by +0.07 eV from Γ to the zone's boundary.", "HSE06": -1.17, "r²SCAN+rVV10": -1.43, "rev-vdW-DF2": -1.37}, {"member": "Al_ad", "note": "A carrier spreads over the cell, so this value depends on the cell's size. In r²SCAN+rVV10 it moves by +0.08 eV from Γ to the zone's boundary.", "HSE06": 1.09, "r²SCAN+rVV10": 1.1, "rev-vdW-DF2": 0.62}, {"member": "Si_ad", "note": "The defect overlaps its images, so this value depends on the cell's size. In r²SCAN+rVV10 it moves by +0.21 eV from Γ to the zone's boundary. In rev-vdW-DF2 a carrier spreads over the cell, unlike in HSE06.", "HSE06": 2.01, "r²SCAN+rVV10": 1.95, "rev-vdW-DF2": 1.43}, {"member": "P_ad", "note": "The defect overlaps its images, so this value depends on the cell's size. In r²SCAN+rVV10 it moves by +0.15 eV from Γ to the zone's boundary. In r²SCAN+rVV10 and rev-vdW-DF2 a carrier spreads over the cell, unlike in HSE06. At the charge 0, r²SCAN+rVV10 has another shape or spin than HSE06, and rev-vdW-DF2 starts from that.", "HSE06": 2.06, "r²SCAN+rVV10": 2.04, "rev-vdW-DF2": 1.65}, {"member": "S_ad", "note": "The defect overlaps its images, so this value depends on the cell's size. In r²SCAN+rVV10 it moves by +0.12 eV from Γ to the zone's boundary. In HSE06 the neutral adatom has moved one of the sheet's atoms 1.3 Å off its site, so this isn't a plain adatom's value.", "HSE06": 0.51, "r²SCAN+rVV10": 0.54, "rev-vdW-DF2": 0.38}, {"member": "Cl_ad", "note": "A carrier spreads over the cell, so this value depends on the cell's size. In r²SCAN+rVV10 it moves by +0.27 eV from Γ to the zone's boundary.", "HSE06": 0.27, "r²SCAN+rVV10": -0.13, "rev-vdW-DF2": -0.37}, {"member": "Sc_ad", "note": "The defect overlaps its images, so this value depends on the cell's size. In r²SCAN+rVV10 it moves by +0.38 eV from Γ to the zone's boundary. In rev-vdW-DF2 a carrier spreads over the cell, unlike in HSE06.", "HSE06": -0.47, "r²SCAN+rVV10": -0.67, "rev-vdW-DF2": -0.94}, {"member": "Ti_ad", "note": "The defect overlaps its images, so this value depends on the cell's size. In r²SCAN+rVV10 it moves by +0.18 eV from Γ to the zone's boundary.", "HSE06": 0.41, "r²SCAN+rVV10": 0.48, "rev-vdW-DF2": 0.38}, {"member": "Cr_ad", "note": "Its reservoir is a metal that HSE06 suits poorly. In r²SCAN+rVV10 and rev-vdW-DF2 a carrier spreads over the cell, unlike in HSE06.", "HSE06": 0.79, "r²SCAN+rVV10": 1.14, "rev-vdW-DF2": 1.51}, {"member": "Co_ad", "note": "Its reservoir is a metal that HSE06 suits poorly. A carrier spreads over the cell, so this value depends on the cell's size. In r²SCAN+rVV10 it moves by +0.10 eV from Γ to the zone's boundary. At the charge 0 the same atoms were 0.2 eV lower as another defect, in r²SCAN+rVV10, which isn't counted.", "HSE06": 0.57, "r²SCAN+rVV10": 1.14, "rev-vdW-DF2": 1.16}, {"member": "Cu_ad", "note": "A carrier spreads over the cell, so this value depends on the cell's size. In r²SCAN+rVV10 it moves by +0.07 eV from Γ to the zone's boundary.", "HSE06": 0.69, "r²SCAN+rVV10": 0.86, "rev-vdW-DF2": 0.67}, {"member": "Se_ad", "note": "The defect overlaps its images, so this value depends on the cell's size. In r²SCAN+rVV10 it moves by +0.13 eV from Γ to the zone's boundary.", "HSE06": 0.68, "r²SCAN+rVV10": 0.77, "rev-vdW-DF2": 0.64}, {"member": "Y_ad", "note": "The defect overlaps its images, so this value depends on the cell's size. In r²SCAN+rVV10 it moves by +0.45 eV from Γ to the zone's boundary. In r²SCAN+rVV10 and rev-vdW-DF2 a carrier spreads over the cell, unlike in HSE06.", "HSE06": -0.68, "r²SCAN+rVV10": -0.93, "rev-vdW-DF2": -1.15}, {"member": "Zr_ad", "note": "The defect overlaps its images, so this value depends on the cell's size. In r²SCAN+rVV10 it moves by +0.20 eV from Γ to the zone's boundary.", "HSE06": 0.69, "r²SCAN+rVV10": 0.68, "rev-vdW-DF2": 0.47}, {"member": "Mo_ad", "note": "The defect overlaps its images, so this value depends on the cell's size. In r²SCAN+rVV10 it moves by +0.16 eV from Γ to the zone's boundary.", "HSE06": 2.43, "r²SCAN+rVV10": 2.62, "rev-vdW-DF2": 2.32}, {"member": "Ru_ad", "note": "Its reservoir is a metal that HSE06 suits poorly.", "HSE06": 1.35, "r²SCAN+rVV10": 1.93, "rev-vdW-DF2": 1.95}, {"member": "Pd_ad", "note": "Its reservoir is a metal that HSE06 suits poorly.", "HSE06": 0.0, "r²SCAN+rVV10": 0.53, "rev-vdW-DF2": 0.4}, {"member": "Ag_ad", "note": "A carrier spreads over the cell, so this value depends on the cell's size. In r²SCAN+rVV10 it moves by +0.06 eV from Γ to the zone's boundary.", "HSE06": 1.09, "r²SCAN+rVV10": 1.35, "rev-vdW-DF2": 1.15}, {"member": "In_ad", "note": "A carrier spreads over the cell, so this value depends on the cell's size. In r²SCAN+rVV10 it moves by +0.07 eV from Γ to the zone's boundary.", "HSE06": 0.21, "r²SCAN+rVV10": 0.16, "rev-vdW-DF2": -0.08}, {"member": "Sn_ad", "note": "A carrier spreads over the cell, so this value depends on the cell's size. In r²SCAN+rVV10 it moves by +0.16 eV from Γ to the zone's boundary.", "HSE06": 1.1, "r²SCAN+rVV10": 0.91, "rev-vdW-DF2": 0.46}, {"member": "Sb_ad", "note": "In rev-vdW-DF2 a carrier spreads over the cell, unlike in HSE06. At the charge 0, r²SCAN+rVV10 has another shape or spin than HSE06, and rev-vdW-DF2 starts from that.", "HSE06": 1.9, "r²SCAN+rVV10": 1.91, "rev-vdW-DF2": 1.52}, {"member": "Cs_ad", "note": "A carrier spreads over the cell, so this value depends on the cell's size. In r²SCAN+rVV10 it moves by +0.07 eV from Γ to the zone's boundary.", "HSE06": -2.09, "r²SCAN+rVV10": -2.43, "rev-vdW-DF2": -2.29}, {"member": "Hf_ad", "note": "The defect overlaps its images, so this value depends on the cell's size. In r²SCAN+rVV10 it moves by +0.21 eV from Γ to the zone's boundary.", "HSE06": 1.31, "r²SCAN+rVV10": 1.3, "rev-vdW-DF2": 0.97}, {"member": "W_ad", "note": "The defect overlaps its images, so this value depends on the cell's size. In r²SCAN+rVV10 it moves by +0.16 eV from Γ to the zone's boundary.", "HSE06": 3.53, "r²SCAN+rVV10": 3.64, "rev-vdW-DF2": 3.2}, {"member": "Pt_ad", "note": "Its reservoir is a metal that HSE06 suits poorly.", "HSE06": 0.59, "r²SCAN+rVV10": 1.07, "rev-vdW-DF2": 0.89}, {"member": "Au_ad", "HSE06": 1.64, "r²SCAN+rVV10": 1.8, "rev-vdW-DF2": 1.48}, {"member": "Bi_ad", "note": "In rev-vdW-DF2 a carrier spreads over the cell, unlike in HSE06. At the charge 0, r²SCAN+rVV10 has another shape or spin than HSE06, and rev-vdW-DF2 starts from that.", "HSE06": 1.83, "r²SCAN+rVV10": 1.83, "rev-vdW-DF2": 1.45}], "agreement": {"margin": 0.1, "all methods": {"on_each_member's_sign": {"agree": 29, "disagree": 1, "too_close_to_tell": 2}, "on_each_pair's_order": {"agree": 414, "disagree": 30, "too_close_to_tell": 52}}, "r²SCAN+rVV10 against HSE06": {"on_each_member's_sign": {"agree": 30, "disagree": 1, "too_close_to_tell": 1}, "on_each_pair's_order": {"agree": 439, "disagree": 13, "too_close_to_tell": 44}, "mean_difference": 0.0216, "mean_absolute_difference_as_percent_of_the_mean_size": 16.4, "mean_absolute_difference_in_changes_between_members_as_percent_of_their_mean_size": 21.0}, "rev-vdW-DF2 against HSE06": {"on_each_member's_sign": {"agree": 29, "disagree": 1, "too_close_to_tell": 2}, "on_each_pair's_order": {"agree": 418, "disagree": 28, "too_close_to_tell": 50}, "mean_difference": -0.18, "mean_absolute_difference_as_percent_of_the_mean_size": 27.8, "mean_absolute_difference_in_changes_between_members_as_percent_of_their_mean_size": 27.1}}}, {"quantity": "the (+1/0) level, in eV above the middle of each method's own gap"}, {"quantity": "the (0/-1) level, in eV above the middle of each method's own gap"}]}